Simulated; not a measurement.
{"formula": "Sr2Ta2O7", "space_group": "Cmc2_1", "property": "pair of antisites", "of": {"defect": "Sr and Ta on each other's sites", "charge": 0}, "method": {"name": "r²SCAN supercell, relaxed in a fixed cell", "program": "dft", "known_error": "It wasn't checked against measurement; in seven tests a larger cell changed it by up to 0.34 eV, and may change it by more where the two atoms aren't neighbours or leave their sites."}, "notes": ["Two nearby atoms of unlike elements, from among Sr and Ta, were exchanged in a supercell of 132 atoms that repeats every 11.4 Å, and all atoms were relaxed in the fixed cell.", "Only the neutral defect was calculated, though in a crystal with a gap a charged one may cost less.", "An element's sites are numbered in the order in which the structure lists them.", "The values leave out spin–orbit coupling.", "The remaining notes are on the crystal's structure and ground state.", "In a wide-gap oxide of Ti, V, Nb, Ta, Mo or W, the gap in r²SCAN is typically 0 to 15% below the measured edge of absorption, by our tests."], "values": {"energy_to_exchange_two_nearby_atoms_eV": 3.95}, "structure": {"cell": {"a": 3.959, "b": 27.291, "c": 5.7}, "sites": [["Sr", "4a", 0, 0.0533, 0], ["Sr", "4a", 0, 0.2133, 0.4835], ["Ta", "4a", 0, 0.3402, 0.4918], ["Ta", "4a", 0, 0.4449, 0.9975], ["O", "4a", 0, 0.0471, 0.501], ["O", "4a", 0, 0.1494, 0.9979], ["O", "4a", 0, 0.292, 0.7231], ["O", "4a", 0, 0.2954, 0.2468], ["O", "4a", 0, 0.3985, 0.7515], ["O", "4a", 0, 0.403, 0.267], ["O", "4a", 0, 0.4978, 0.7411]], "relaxed_in": "r²SCAN", "starting_structure": "a calculated one from the Materials Project"}, "ground_state": {"method": "r²SCAN", "program": "dft", "energy_above_hull_meV_per_atom": 0, "magnetic_order": "none"}, "notes_on_the_results": {"notes": ["The cheapest pair is Sr2–Ta1 (3.47 Å), whose exchange takes 3.95 eV.", "The mean distance to the atoms that were nearest to each site goes from 2.52 to 2.04 Å with Ta on Sr2's site (6 O, which end at 1.85 to 2.12 Å) and from 1.93 to 2.33 Å with Sr on Ta1's site (4 O). The distances that shorten by 0.4 Å or more, to under 3.6 Å, are 2 O–Ta from 2.58 to 1.88 Å, 2 O–Sr from 3.27 to 2.75 Å, 2 O–Sr from 3.87 to 3.15 Å, 4 O–O from 3.10 to 2.56 Å, 2 O–O from 2.99 to 2.54 Å, 1 O–O from 3.96 to 3.02 Å and 10 more, which may include new bonds. Besides, 5 O move by 0.6 to 0.7 Å.", "The crystal's gap in r²SCAN is 3.50 eV, and the swap leaves no level deep in it, and no free electrons or holes.", "A learned potential (PET-OMat) gave DFT its first guesses, and found no other low minimum by pushing the atoms around this pair, leaving aside any in which it goes back. Also relaxed: Sr2–Ta2 (4.75 Å), 0.68 eV higher; Sr2–Ta1 (3.80 Å), 0.73 eV higher; Sr2–Ta1 (3.73 Å), 0.73 eV higher. Further pairs were relaxed only with that potential, which puts Sr1–Ta2 (3.46 Å), Sr1–Ta2 (3.48 Å), Sr1–Ta2 (3.56 Å) and Sr1–Ta1 (3.52 Å) higher, though it can misrank them."]}, "run_times": {"this_property": ["The learned potential PET-OMat, relaxations of a supercell with an antisite pair (132 atoms, 8 defect positions): 3.9 min on 16 vCPUs (Intel Xeon).", "r²SCAN relaxation in a fixed cell, 5 runs (132 atoms, 6 k-points): from 12 min (8 steps) to 18 min (10 steps) on 16 vCPUs (AMD EPYC), summing to 70 min.", "r²SCAN single point, 9 runs (132 atoms): from 2.6 min (15 k-points) to 7.0 min (6 k-points, spin-polarised) on 16 vCPUs (AMD EPYC), summing to 52 min.", "r²SCAN single point, 2 runs (22 atoms): 14 s (36 k-points) and 20 s (90 k-points) on 4 vCPUs (AMD EPYC).", "Together these used 34 vCPU-hours.", "Its runs, timed or not, include those on the perfect crystal."]}}